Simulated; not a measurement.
{"formula": "RbBiIF3", "space_group": "C2/m", "property": "band gap", "method": {"name": "HSE06, without phonons or spin–orbit coupling, but for the values that name the coupling", "program": "dft", "known_error": "In our tests on 56 compounds of Tl, Pb or Bi, HSE06 without spin–orbit coupling missed the measured gap by 0.5 eV on average, and was usually too wide."}, "notes": ["HSE06's band edges were sought on its k-mesh, at points where the ground state's bands lie at or near their edges, and where its own levels pointed to a narrower gap. So a place that symmetry doesn't fix is usually taken from those bands, and is only rough.", "The change that spin–orbit coupling makes to the gap is from HSE06 made self-consistent with it.", "In our tests on 16 gaps under 4 eV, HSE06 with the coupling was 0.2 eV narrower than measured on average, and it can be 1 eV narrower in an ionic crystal.", "Coordinates of k are in the reciprocal axes of the conventional cell."], "values": {"band_gap_eV": 4.0, "gap_type": "indirect", "valence_top_at": "zone-boundary point k = (1, 0, 0)", "conduction_bottom_at": "near k = (0.06, 0.3, −0.02)", "least_direct_gap_eV": 4.09, "least_direct_gap_at": "near k = (1.05, 0, −0.11)", "band_gap_with_spin_orbit_eV": 3.04, "least_direct_gap_with_spin_orbit_eV": 3.18}, "structure": {"cell": {"a": 15.435, "b": 4.255, "c": 9.779, "beta": 114.74}, "sites": [["Rb", "4i", 0.1674, 0, 0.1211], ["Bi", "4i", 0.4792, 0, 0.2819], ["I", "4i", 0.145, 0, 0.5655], ["F", "4i", 0.0295, 0, 0.8066], ["F", "4i", 0.3499, 0, 0.0874], ["F", "4i", 0.4297, 0, 0.8258]], "relaxed_in": "r²SCAN", "starting_structure": "a calculated one from the Alexandria database"}, "ground_state": {"method": "r²SCAN", "program": "dft", "energy_above_hull_meV_per_atom": 25, "band_gap_eV": 3.51, "band_gap_with_spin_orbit_eV": 2.55, "magnetic_order": "none"}, "run_times": {"this_property": ["HSE06 single point with band energies, 2 runs (12 atoms): 13 s (16 k-points, bands at 4 k-points) and 18 s (20 k-points, bands at 10 k-points) on 16 vCPUs.", "HSE06+SOC single point with band energies (12 atoms, 16 k-points, bands at 4 k-points): 2.1 min on 16 vCPUs (Intel Xeon).", "Together these used 41 vCPU-minutes."]}}